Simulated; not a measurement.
{"formula": "CaY2Te3", "space_group": "Immm", "property": "plasma frequency and Fermi velocity", "method": {"name": "r²SCAN+rVV10", "program": "The DFT code and BoltzTraP2 26.3.1", "known_error": "In our tests on 28 metals, its plasma frequencies missed the measured ones by 13% in the median and were mostly too high, most of all in the magnets Fe and FeSn, at 1.7 and 2.6 times the measured."}, "notes": ["BoltzTraP2 interpolated the bands from 454 irreducible k-points. The sums over the Fermi surface are at 300 K, without spin–orbit coupling. The plasma frequency is Drude's, unscreened. All electrons are taken to have one mean free path λ, which isn't calculated. Correlations that make electrons heavier are left out."], "caution": "The crystal's structure or ground state is in some doubt; see the notes after the results.", "values": {"plasma_frequency_eV": 4.34, "rms_fermi_velocity_1e5_m_per_s": 6.94, "resistivity_times_mean_free_path_1e-16_ohm_m2": 18.7, "lowest_plasma_frequency_eV": 3.64, "highest_plasma_frequency_eV": 4.72, "resistivity_times_mean_free_path_along_best_axis_1e-16_ohm_m2": 16.5, "resistivity_times_mean_free_path_along_worst_axis_1e-16_ohm_m2": 24.4}, "structure": {"cell": {"a": 4.362, "b": 6.187, "c": 13.16}, "sites": [["Ca", "2a", 0, 0, 0], ["Y", "4i", 0, 0, 0.3357], ["Te", "2d", 0.5, 0, 0.5], ["Te", "4j", 0.5, 0, 0.1682]], "relaxed_in": "r²SCAN+rVV10", "starting_structure": "a calculated one from the Alexandria database"}, "ground_state": {"method": "r²SCAN+rVV10", "program": "dft", "energy_above_hull_meV_per_atom": 35, "magnetic_order": "none"}, "notes_on_the_results": {"notes": ["The plasma frequency is 4.72 eV along b, 4.57 along a and 3.64 along c, with a root mean square of 4.34. On their own k-mesh, these sums have 0.44 states per eV and atom at the Fermi level.", "The resistivity times λ is 16.5 × 10⁻¹⁶ Ω m² along a, 17.1 along b and 24.4 along c, with a harmonic mean of 18.7.", "The remaining notes are on the crystal's structure and ground state.", "Another structure of this formula, one from OQMD in space group P-3m1, lies 16 meV per atom below the crystal."]}, "run_times": {"this_property": ["r²SCAN+rVV10 single point with band energies (6 atoms, 243 k-points, bands at 77 k-points): 48 s on 4 vCPUs (Intel Xeon).", "r²SCAN+rVV10 single point with band energies, 4 runs (6 atoms, 243 k-points): from 8 s (bands at 192 k-points) to 9 s (bands at 454 k-points) on 16 vCPUs (AMD EPYC), summing to 33 s.", "BoltzTraP2, band interpolation and Boltzmann transport, 3 runs (6 atoms, 4 bands): from 5 s (77 irreducible k-points) to 8 s (454 irreducible k-points) on 4 vCPUs (AMD EPYC), summing to 18 s.", "Together these used 13 vCPU-minutes."]}}